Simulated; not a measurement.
{"series": "Crystals of M(acac)3(OiPr) (acac is CC(=O)C=C(C)[O-]; OiPr is CC(C)[O-])", "what_changes": "the metal M, or the crystal's form", "about": "These values are gathered from the members' own records, and the series may have further members that aren't given here. A pair of members is compared in the methods that have both. The methods disagree on it if two put it in opposite orders, each by more than any stated margin, and it's otherwise too close to tell if one is within that margin. Signs are counted likewise. A percentage is null where the mean size is within the margin. Agreement between methods doesn't show that they're right.", "quantities": [{"quantity": "the static energy of sublimation, in kJ/mol", "methods_and_checks": ["Plane-wave PAW DFT in VASP 6.6.1, at 520 eV, without spin–orbit coupling. rev-vdW-DF2 relaxed the crystal, with its cell and in its starting symmetry unless a mode at Γ proved clearly unstable, and the free molecule. r²SCAN-D4, r²SCAN+rVV10 and, in all but the dearest crystals, PBE0-D4 are single points on those structures. The compound is taken to stay this crystal and to evaporate whole: melting, other crystal forms, the loss of a ligand and decomposition weren't calculated, so a value doesn't show that it can be sublimed. In a check against measurements, rev-vdW-DF2 met our marks for enthalpies and temperatures, but missed our mark for changes between like compounds. They're mostly halides, carbonyls, cyclopentadienyls and β-diketonates, with no amide or alkoxide. Some vibrations, single points and gases' shapes were redone after its first scores. On 69 measured crystals the enthalpy's mean error was 13% in rev-vdW-DF2, 13% in r²SCAN-D4, 19% in r²SCAN+rVV10 and 11% in PBE0-D4, with biases of +8%, +3%, +17% and +3%. Part of that is the measurements', as two of one compound differ by 13% on average, in the 39 that have several. In rev-vdW-DF2 the change between 92 like pairs was off by 14 kJ/mol (81% of its mean size), with the right sign in 40 of the 53 changes of 10 kJ/mol or more. On 29, the kelvins at which a measured pressure is reached were off by 8%, 12%, 8% and 12%, in that order of methods, and the pressures by a mean 1.0, 1.6, 1.0 and 1.7 powers of ten. For the 16 metal-organics, hypothetical packings included, log10 of the calculated pressure over the measured one averaged +1.2, +1.9, +0.1 and +2.4, and 9 M(acac)3's entropies of sublimation were 12 to 20% too high, which r²SCAN+rVV10's high enthalpies offset. Hypothetical packings were off by 24% in 25 enthalpies and 15% in 6 temperatures, in rev-vdW-DF2. The worst temperature, ZrBr4's, was off by -44%."], "members": [{"member": "Zr(acac)3(OiPr) in Pna2_1, COD 7111334", "rev-vdW-DF2": 150.0, "r²SCAN-D4": 137.9, "r²SCAN+rVV10": 160.6, "PBE0-D4": 129.3}, {"member": "Hf(acac)3(OiPr) in Pna2_1, hypothetical, packed as its analogue in COD 7111334", "rev-vdW-DF2": 149.9, "r²SCAN-D4": 136.9, "r²SCAN+rVV10": 160.4, "PBE0-D4": 128.4}], "agreement": {"margin": 2.0, "all methods": {"on_each_member's_sign": {"agree": 2, "disagree": 0}, "on_each_pair's_order": {"agree": 0, "disagree": 0, "too_close_to_tell": 1}}, "r²SCAN-D4 against rev-vdW-DF2": {"on_each_member's_sign": {"agree": 2, "disagree": 0}, "on_each_pair's_order": {"agree": 0, "disagree": 0, "too_close_to_tell": 1}, "mean_difference": -12.5, "mean_absolute_difference_as_percent_of_the_mean_size": 8.4, "mean_absolute_difference_in_changes_between_members_as_percent_of_their_mean_size": null}, "r²SCAN+rVV10 against rev-vdW-DF2": {"on_each_member's_sign": {"agree": 2, "disagree": 0}, "on_each_pair's_order": {"agree": 0, "disagree": 0, "too_close_to_tell": 1}, "mean_difference": 10.5, "mean_absolute_difference_as_percent_of_the_mean_size": 7.0, "mean_absolute_difference_in_changes_between_members_as_percent_of_their_mean_size": null}, "PBE0-D4 against rev-vdW-DF2": {"on_each_member's_sign": {"agree": 2, "disagree": 0}, "on_each_pair's_order": {"agree": 0, "disagree": 0, "too_close_to_tell": 1}, "mean_difference": -21.1, "mean_absolute_difference_as_percent_of_the_mean_size": 14.1, "mean_absolute_difference_in_changes_between_members_as_percent_of_their_mean_size": null}}}]}